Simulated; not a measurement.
{"formula": "TaPt3", "space_group": "Pmmn", "property": "core-level shift in X-ray photoemission", "of": {"line": "Pt 4f", "reference": "platinum, in space group 225"}, "method": {"name": "r²SCAN without spin–orbit coupling, with a core electron lifted to the Fermi level on one atom in a supercell of 32 atoms, and the valence electrons relaxed (ΔSCF). Our own script subtracts the reference crystal's result", "program": "VASP 6.6.1", "known_error": "In our tests on 43 lines of metals it missed the measured shifts by 0.3 eV on average, and Pd's and Pt's in intermetallics were about 0.6 too high."}, "notes": ["The sites of Pt are numbered as the structure lists them, and a value without a site is the mean over its atoms.", "A positive shift is a higher binding energy than the reference's. The initial-state part is from the level's depth in the ground state, and the screening part is positive where the hole is screened less well than in the reference. Satellites, vibrations and surfaces are left out.", "The level's depth is from the crystal's own cell, and the screening part from two runs of the supercell with the same settings, with the hole and without. There the hole's atom is a species of its own, and the others may have softer PAW files.", "The reference was calculated at its measured structure."], "structure": {"origin_choice": 2, "cell": {"a": 4.584, "b": 5.563, "c": 4.892}, "sites": [["Ta", "2a", 0.25, 0.25, 0.1596], ["Pt", "2b", 0.25, 0.75, 0.158], ["Pt", "4e", 0.25, -0.0001, 0.6658]], "relaxed_in": "r²SCAN", "starting_structure": "a measured one from the Crystallography Open Database"}, "values": {"binding_energy_from_the_fermi_level_eV": 71.77, "binding_energy_shift_eV": 0.7, "initial_state_part_eV": 0.26, "screening_part_eV": 0.44, "binding_energy_from_the_fermi_level_by_site_eV": {"Pt1": 71.67, "Pt2": 71.82}, "binding_energy_shift_by_site_eV": {"Pt1": 0.6, "Pt2": 0.75}, "initial_state_part_by_site_eV": {"Pt1": 0.16, "Pt2": 0.31}, "screening_part_by_site_eV": {"Pt1": 0.44, "Pt2": 0.44}, "counted_from": "the Fermi level", "reference_counted_from": "the Fermi level"}, "ground_state": {"method": "r²SCAN", "program": "our DFT code", "energy_above_hull_meV_per_atom": 0, "magnetic_order": "none"}, "run_times": {"this_property": ["VASP, r²SCAN ground state with its core levels, 2 runs: 17 s (1 atom, 24×24×24 k-mesh) and 2.4 min (8 atoms, 720 k-points) on 16 vCPUs (AMD EPYC).", "VASP, r²SCAN ΔSCF core-level binding energy from a ground state and a core-hole run, 3 runs: from 4.8 min (27 atoms, 4×4×4 k-mesh) to 11 min (32 atoms, 72 k-points) on 16 vCPUs (AMD EPYC), summing to 26 min.", "Together these used 7.7 vCPU-hours.", "Its runs, timed or not, include those on its reference."]}}